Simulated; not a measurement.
{"formula": "K2La2O(BO3)2", "space_group": "P2_1/c", "property": "electric field gradients and quadrupole couplings", "method": {"name": "r²SCAN", "program": "dft", "known_error": "In our tests on 74 crystals, 83 quadrupole couplings of various elements lay typically 10% from the measured ones, and within 25% four times in five, though small ones can be far off."}, "notes": ["The gradients are for atoms at rest. Vzz is the tensor's principal value of largest size. A coupling is the size of eQVzz/h, for the isotope's tabulated quadrupole moment Q (Stone, IAEA, INDC(NDS)-0833, 2021). A site's number counts its element's sites in the structure's order.", "The remaining notes are on the crystal's structure and ground state.", "The gap in r²SCAN is typically 20 to 30% too narrow, by our tests."], "caution": "Some of these results are doubtful; see the notes after them.", "structure": {"cell": {"a": 11.423, "b": 6.699, "c": 10.832, "beta": 117.26}, "sites": [["K", "4e", 0.0327, 0.0624, 0.2647], ["K", "4e", 0.1173, 0.7445, 0.0549], ["La", "4e", 0.321, 0.0824, 0.9142], ["La", "4e", 0.4802, 0.5463, 0.1795], ["B", "4e", 0.1941, 0.2469, 0.0879], ["B", "4e", 0.3029, 0.6536, 0.8537], ["O", "4e", 0.121, 0.1496, 0.9641], ["O", "4e", 0.1406, 0.1525, 0.6605], ["O", "4e", 0.1988, 0.7455, 0.8585], ["O", "4e", 0.332, 0.2424, 0.1388], ["O", "4e", 0.3495, 0.0327, 0.4118], ["O", "4e", 0.3659, 0.7491, 0.287], ["O", "4e", 0.4731, 0.6193, 0.5978]], "relaxed_in": "r²SCAN", "starting_structure": "a calculated one from the Materials Project"}, "values": {"sites": {"K1": {"Vzz_1e21_V_per_m2": 2.28, "asymmetry": 0.28, "isotope": "39K", "quadrupole_coupling_size_MHz": 3.33, "highest_NQR_line_MHz": 1.69}, "K2": {"Vzz_1e21_V_per_m2": 2.1, "asymmetry": 0.39, "isotope": "39K", "quadrupole_coupling_size_MHz": 3.06, "highest_NQR_line_MHz": 1.57}, "La1": {"Vzz_1e21_V_per_m2": -8.92, "asymmetry": 0.72, "isotope": "139La", "quadrupole_coupling_size_MHz": 44.4, "highest_NQR_line_MHz": 8.99}, "La2": {"Vzz_1e21_V_per_m2": -15.8, "asymmetry": 1.0, "isotope": "139La", "quadrupole_coupling_size_MHz": 78.8, "highest_NQR_line_MHz": 15.1}, "B1": {"Vzz_1e21_V_per_m2": 2.61, "asymmetry": 0.27, "Vzz_axis": "at 90° to its shortest bond (to O)", "isotope": "11B", "quadrupole_coupling_size_MHz": 2.56, "highest_NQR_line_MHz": 1.3}, "B2": {"Vzz_1e21_V_per_m2": 2.59, "asymmetry": 0.2, "Vzz_axis": "at 90° to its shortest bond (to O)", "isotope": "11B", "quadrupole_coupling_size_MHz": 2.54, "highest_NQR_line_MHz": 1.28}, "O1": {"Vzz_1e21_V_per_m2": -5.66, "asymmetry": 0.54, "isotope": "17O", "quadrupole_coupling_size_MHz": 3.5, "highest_NQR_line_MHz": 1.0}, "O2": {"Vzz_1e21_V_per_m2": -5.74, "asymmetry": 0.61, "isotope": "17O", "quadrupole_coupling_size_MHz": 3.56, "highest_NQR_line_MHz": 1.0}, "O3": {"Vzz_1e21_V_per_m2": -5.96, "asymmetry": 0.39, "isotope": "17O", "quadrupole_coupling_size_MHz": 3.69, "highest_NQR_line_MHz": 1.08}, "O4": {"Vzz_1e21_V_per_m2": 5.15, "asymmetry": 0.86, "isotope": "17O", "quadrupole_coupling_size_MHz": 3.19, "highest_NQR_line_MHz": 0.863}, "O5": {"Vzz_1e21_V_per_m2": -5.26, "asymmetry": 0.88, "isotope": "17O", "quadrupole_coupling_size_MHz": 3.26, "highest_NQR_line_MHz": 0.879}, "O6": {"Vzz_1e21_V_per_m2": 4.53, "asymmetry": 0.93, "isotope": "17O", "quadrupole_coupling_size_MHz": 2.8, "highest_NQR_line_MHz": 0.75}, "O7": {"Vzz_1e21_V_per_m2": -0.77, "asymmetry": 0.76, "isotope": "17O", "quadrupole_coupling_size_MHz": 0.476, "highest_NQR_line_MHz": 0.131}}}, "ground_state": {"method": "r²SCAN", "program": "dft", "energy_above_hull_meV_per_atom": 0, "magnetic_order": "none"}, "notes_on_the_results": {"notes": ["By Löwdin's projections, B1's p orbital along the axis of Vzz holds 0.59 electrons, and the two across it 0.65 each on average; B2's p orbital along the axis of Vzz holds 0.58 electrons, and the two across it 0.65 each on average. These counts move charge from anions to cations, so they compare only between sites with like neighbours, and to about 0.03 electron. In our tests an imbalance of under 0.2 electron followed the gradient poorly.", "Where the asymmetry is near 1, Vzz's sign and axis say little."]}, "run_times": {"this_property": ["r²SCAN single point with electric field gradients (52 atoms, 60 k-points): 32 s on 16 vCPUs (AMD EPYC).", "r²SCAN single point (52 atoms, 60 k-points): 38 s on 16 vCPUs (AMD EPYC).", "Together these used 19 vCPU-minutes."]}}